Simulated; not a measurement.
{"formula": "Zn8TeSe7", "space_group": "F-43m", "property": "core-level shift in X-ray photoemission", "of": {"line": "Te 3d", "reference": "NiTe₂, in space group 164"}, "method": {"name": "r²SCAN without spin–orbit coupling, with a core electron taken out of one atom in a supercell of 64 atoms, and the valence electrons relaxed (ΔSCF). Our own script subtracts the reference crystal's result", "program": "VASP 6.6.1, with our DFT code and pydefect 0.10.1 for a charged supercell's images", "known_error": "In our tests on 31 lines of mostly covalent crystals with a gap and no oxygen or halogen, it missed the measured shifts by 0.3 eV on average, usually too high, and by about 0.9 in diamond, AlN and ZnS, while in ionic oxides most shifts were about 1 eV too high."}, "notes": ["The hole leaves the supercell charged. The screening part includes a correction of +0.27 eV for its periodic images, with the electrons' permittivity of 6.6 that our DFT code gives in r²SCAN.", "Counted from the valence band's top, as the known error's measurements of such crystals are too, a shift tells as much of that top as of the atom's charge. Counted from the Fermi level, as most spectra are, the line would lie higher by up to that top's real distance from the conduction band. The top is r²SCAN's, whose error differs between kinds of state, so a small shift between two crystals with unlike tops may be the functional's.", "If the valence band's top is mainly of the p states of Te, spin–orbit coupling would raise it, and the shift with it, by tenths of an eV.", "A positive shift is a higher binding energy than the reference's. The initial-state part is from the level's depth in the ground state, and the screening part is positive where the hole is screened less well than in the reference. Satellites, vibrations and surfaces are left out.", "The level's depth is from the crystal's own cell, and the screening part from two runs of the supercell with the same settings, with the hole and without. There the hole's atom is a species of its own, and the others may have softer PAW files.", "The reference was calculated at its measured structure.", "The remaining notes are on the crystal's structure and ground state.", "The gap in r²SCAN is typically 20 to 30% too narrow, by our tests.", "With spin–orbit coupling a gap in r²SCAN is usually too narrow, so it needn't be nearer the real one than the gap without."], "values": {"binding_energy_from_the_valence_band_top_eV": 571.89, "binding_energy_shift_eV": -0.73, "initial_state_part_eV": -1.9, "screening_part_eV": 1.17, "counted_from": "the valence band's top", "reference_counted_from": "the Fermi level"}, "structure": {"cell": {"a": 11.449}, "sites": [["Zn", "16e", 0.1299, 0.1299, 0.1299], ["Zn", "16e", 0.6247, 0.6247, 0.6247], ["Te", "4a", 0, 0, 0], ["Se", "4b", 0.5, 0.5, 0.5], ["Se", "24g", 0.5005, 0.25, 0.25]], "relaxed_in": "r²SCAN", "starting_structure": "an ordered model of a disordered alloy, made by putting other elements into a structure from the Materials Project or the Crystallography Open Database and relaxing it with the learned potential PET-OMat"}, "ground_state": {"method": "r²SCAN", "program": "our DFT code", "energy_above_hull_meV_per_atom": 13, "magnetic_order": "none"}, "run_times": {"this_property": ["Our DFT code, r²SCAN DFPT permittivity and Born charges with their ground state (16 atoms, 4×4×4 k-mesh, further k-points of its own for the field's response): 39 s on 16 vCPUs (AMD EPYC).", "pydefect, image-charge correction: 2 s on 4 vCPUs (AMD EPYC).", "Its runs, timed or not, include those on its reference."]}}